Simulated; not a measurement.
{"formula": "Sr2MgAs2", "space_group": "Cmc2_1", "property": "point defect", "of": {"defect": "La on Sr's site", "site": ["Sr", "4a", 0, 0.0366, 0]}, "method": {"name": "HSE06 supercell at one k-point, with the atoms held where r²SCAN+rVV10 left them after a search in PBEsol, and corrected for its size", "program": "VASP 6.6.1, with our DFT code for the band gap and the permittivities, and pydefect 0.10.1 for the correction", "known_error": "Twenty donors' levels were 0.13 eV from measured ones on average, but the eight deeper than 0.1 eV were 0.3 off and the worst 1.2."}, "notes": ["Charges from +1 to −1 were calculated, in a supercell of 50 atoms whose images lie 11.6 Å apart. There, at one mean-value k-point, away from Γ, VASP relaxed twelve defect structures with PBEsol, and then, with r²SCAN+rVV10, the best at each charge that the defect held. A relaxation stops, often at its first step in the second functional, once it is predicted to gain under 4 meV more in the first or 8 meV in the second, and that gain is counted. One that runs out of steps may have up to 50 meV left. The size correction (after Kumagai and Oba) uses a static permittivity of 13.5 to 14.2 by axis. Of two sites it is on the one that is lowest at a charge of +1, by 0.14 eV in PBEsol. Its other charges were started only there, and on another site its levels may differ.", "Only the nearest neighbours are listed, so longer bonds may be left out.", "A shallow level's depth isn't the hybrid's own, since the model takes its mass and permittivity from the study in r²SCAN.", "The remaining notes are on the crystal's structure and ground state.", "The gap in r²SCAN+rVV10 is typically 20 to 30% too narrow, by our tests."], "caution": "Some of these results are doubtful; see the notes after them.", "values": {"host_band_gap_eV": 1.85, "stable_charges": [1, 0], "further_charges_may_be_stable": true, "transition_levels": [{"charges": "+1/0", "above_valence_band_eV": 1.82, "below_conduction_band_eV": 0.03, "kind": "shallow donor"}]}, "structure": {"cell": {"a": 4.438, "b": 16.758, "c": 7.66}, "sites": [["Sr", "4a", 0, 0.0366, 0], ["Sr", "4a", 0, 0.2037, 0.3339], ["Mg", "4a", 0, 0.405, 0.1493], ["As", "4a", 0, 0.1713, 0.7329], ["As", "4a", 0, 0.44, 0.7966]], "relaxed_in": "r²SCAN+rVV10", "starting_structure": "a calculated one, made by putting other elements into a structure from the Materials Project or the Crystallography Open Database and relaxing it with the learned potential PET-OMat"}, "ground_state": {"method": "r²SCAN+rVV10", "program": "our DFT code", "energy_above_hull_meV_per_atom": 0, "magnetic_order": "none"}, "notes_on_the_results": {"notes": ["VASP then ran HSE06 on two of the defect's structures and on the perfect cell, with the atoms held. Those are the states that were stable in r²SCAN or might become so, with any other spin that lay lowest in PBEsol but that neither of the two could hold, and the hybrid hasn't tested any other charge. The valence-band top is the perfect cell's highest level, moved by r²SCAN's step from its k-point to the true top, and the gap of 1.8 eV is HSE06's by our DFT code.", "As the Fermi level rises through the gap, the defect's charge goes from +1 to 0. (+1/0) is shallow: no deeper state of its electron was found, and a hydrogen-like model with a calculated band mass of 0.37 free-electron masses binds it by roughly 0.026 eV. No negative state was found to be stable in the gap.", "Counting from the valence-band top, the study from r²SCAN+rVV10's energies, in the same gap, has (+1/0) shallow, about 0.026 eV from the conduction-band bottom by a hydrogen-like model.", "At a charge of +1, it has 5 As at 2.96 to 3.15 Å and 4 Mg at 3.34 to 3.65 Å, where Sr had 5 As at 3.05 to 3.20 Å and 4 Mg at 3.33 to 3.62 Å.", "Where La has a partly filled d or f shell, its levels are less sure, since its structures and spins come from semilocal functionals, and a hybrid too can misplace such a shell. At a charge of −1 the extra electrons spread widely from each of the search's usual starting structures that settled in PBEsol, whose conduction band lies too low. So four distorted starting structures were relaxed again at a k-point where that band lies 0.23 eV higher. None gave a settled structure with those electrons localised in the gap. A DX centre isn't ruled out."]}, "run_times": {"this_property": ["Our DFT code, r²SCAN single point, 2 runs (10 atoms): 8 s (45 k-points) and 20 s (160 k-points) on 4 vCPUs (AMD EPYC).", "Our DFT code, r²SCAN single point with band energies, 3 runs (10 atoms): from 11 s (45 k-points, bands at 9 k-points) to 27 s (45 k-points, bands at 62 k-points) on 4 vCPUs (AMD EPYC), summing to 53 s.", "Our DFT code, HSE06 single point with band energies (10 atoms, 45 k-points, bands at 3 k-points): 84 s on 16 vCPUs (AMD EPYC).", "Our DFT code, r²SCAN DFPT Γ-point phonons, permittivity and Born charges with their ground state (10 atoms, 48 k-points, 324-point k-mesh for the density and further k-points of its own for the field's response): 1.7 min on 16 vCPUs (AMD EPYC).", "pydefect, finite-size charge corrections, 14 runs: 2 to 3 s each on 4 vCPUs (AMD EPYC), summing to 35 s.", "Its runs, timed or not, include those on the perfect crystal, and the semilocal search for the defect's structures."]}}